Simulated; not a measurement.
{"material": "A free film of polar orthorhombic (Pca2₁) HfO2 with (010) faces, 8 layers of cations thick, at its crystal's own lattice, bare", "series": ["A free film of polar orthorhombic (Pca2₁) HfO2 with (010) faces, at its crystal's own lattice, bare. What changes is the thickness.", "A free film of HfO2 with faces that come from the fluorite cube's {100}, 8 layers of cations thick, at its crystal's own lattice, bare. What changes is the phase and its face.", "A free film of a compound in the phase polar orthorhombic (Pca2₁) with (010) faces, 8 layers of cations thick, at its crystal's own lattice, bare. What changes is the compound.", "A free film of polar orthorhombic (Pca2₁) HfO2 with (010) faces, 8 layers of cations thick, bare. What changes is the strain.", "A free film of polar orthorhombic (Pca2₁) HfO2 with (010) faces, 8 layers of cations thick, at its crystal's own lattice, with both faces ended alike. What changes is the ending."], "method": "Plane-wave PAW DFT in VASP 6.6.1, with static nuclei and a 600 eV cutoff, on a neutral periodic film of Hf16O32 with 14 Å of vacuum and a dipole correction. It was cut from the crystal's r²SCAN+rVV10 structure (indexed on a cell of 5.225, 5.015 and 5.038 Å at 90.0°, 90.0° and 90.0°), with a face of 5.038 × 5.225 Å at 90.0°. Energies are on a 2×2 k-mesh that is shifted off Γ. Levels are on a 2×2 one with Γ, which can miss a band's edge, and so are HSE06's energies, as differences from r²SCAN+rVV10's. One-shot HSE06 is HSE06's energy and levels on r²SCAN+rVV10's orbitals, without self-consistency. There is no vibrational energy, substrate or electrode. The learned potential PET-MAD, with an electrostatic term of ours, relaxed 418 arrangements of a face on 2 cuts of the crystal, with the inside held, and then 37 whole films. It also relaxed 26 starts made from the forms that like films take at another thickness or strain, in a smaller cell or in a like compound. With steps from PET-MAD, r²SCAN+rVV10 relaxed 7 structures, and this is the lowest that keeps the phase. The others ended +0.14, +0.26, +0.35, +0.39, -0.45 and +0.47 eV from it. No larger cell was searched, and no other phase unless this film or a like one fell into it. Every atom was free, with no symmetry. The other functionals' values are single points on that structure and on its crystal's. By our own marks, a film keeps its phase if at most a twentieth of its middle layers' bonds break, as few are new, and as vectors they lie within 0.35 Å of the crystal's on average. A bond that moves by over 1.2 Å counts as broken.", "known_errors": ["r²SCAN+rVV10's bare surface energies, as means over Wulff shapes, against 17 measured on oxides, nearly all by calorimetry on powders: 28% off on average (our mark is 25%), and 7 are too large in size; the changes between them are 79% off (mark 50%), and 37 of 49 go the right way. This missed our marks. The measurements disagree too: monoclinic ZrO2 has 3.45 J/m² by its heat of solution (Radha et al., 2009), and 1.93 by that of adsorbing water (Drazin and Castro, 2015).", "r²SCAN+rVV10's shifts of the outer atoms, against 18 from diffraction on TiO2, Al2O3, MgO and ZnO: 64% off on average (our mark is 40%), and 12 are too large in size; 16 of 18 have the right sign. This missed our marks.", "The crystals' ionisation energies in HSE06, one-shot or self-consistent, against 9 from photoemission on oxides and GaN: 7% off on average (our mark is 10%), and 3 are too large in size; the changes between them are 71% off (mark 50%), and 24 of 27 go the right way. This missed our marks.", "A search with twice the effort, from another seed, found a lower form, by over 0.02 J/m², in 0 of 40 bare films that keep their phase. The largest gain was 0.00 J/m², or 0% of their mean surface energy.", "The records give the forms so found, but a film with no such start may have missed as much.", "In PBEsol, Quantum ESPRESSO's energies for each area differ from VASP's by 1.1% on average, in 82 of our bare films.", "On average over the 348 of our bare HfO2 films that had both, one-shot HSE06 differs from self-consistent HSE06 by 0.3% in the energy for each area, +0.05 eV (+0.6%) in the ionisation energy and +0.13 eV (+2.5%) in the gap.", "Another code, our DFT code, with its own PAW files, puts the polar, antipolar and tetragonal crystals' r²SCAN+rVV10 energies over the monoclinic's within 2.1 meV per cation of VASP's, and within 3.5%."], "doubts": ["Some of these results are doubtful; see the notes after them."], "thickness_at_the_crystal's_density_nm": 2.01, "r²SCAN+rVV10_phase": "Of the 68 bonds that its middle has as cut, it has broken 0, and it has made 0 new. As vectors they lie 0.03 Å from the crystal's. The coordination there is 6.8. So it keeps its phase. It is only metastable, as another film that was found lies 0.45 eV a cell (28 meV per cation) lower in r²SCAN+rVV10, at the same lattice. Of the 72 bonds that that one's middle has as cut, it has broken 25, and it has made 8 new. As vectors they lie 1.03 Å from the crystal's. The coordination there is 6.8. So it has left its phase, as it was cut. Of the compound's crystals that we calculated, each turned and strained to fit, the nearest to its middle is monoclinic (P2₁/c), with the atoms a root-mean-square 0.02 Å off, and the next is non-polar orthorhombic (Pbcn), at 0.43 Å.", "energies": {"about": "The film's energy over that of its crystal, for the area of its two faces, so it's their mean.", "surface_energy_J_per_m2": {"r²SCAN+rVV10": 2.33, "r²SCAN": 2.079, "PBEsol": 1.915, "LDA": 2.132, "one-shot HSE06": 1.933, "HSE06": 1.927, "spread_as_percent_of_the_main_value": 18}, "the_compound's_usual_phase": "monoclinic (P2₁/c)", "the_film's_energy_over_that_phase's_crystal_meV_per_cation": {"r²SCAN+rVV10": 523.3, "r²SCAN": 488.7, "PBEsol": 453.4, "LDA": 486.4, "one-shot HSE06": 468.9, "HSE06": 468.2}, "its_own_crystal's_part_of_that_meV_per_cation": {"r²SCAN+rVV10": 44.8, "r²SCAN": 61.7, "PBEsol": 60.0, "LDA": 48.6, "one-shot HSE06": 71.9, "HSE06": 72.4}}, "r²SCAN+rVV10_stress": {"about": "The film's stress beyond its crystal's, as the mean of its two faces. It's positive where a face would shrink, and x is along the cell's first axis.", "surface_stress_N_per_m": {"xx": -2.2, "yy": 1.18, "xy": 0.01}}, "r²SCAN+rVV10_polarisation": {"cations'_mean_shift_against_the_anions_along_x_y_and_the_normal_A": {"in_the_crystal": [-0.287, 0.0, 0.0], "in_the_film's_middle": [-0.293, 0.0, 0.0]}, "about_that_shift": "The film's is the crystal's, plus the mean change in each middle cation's offset from the centre of the 8 anions that are its nearest in the unstrained crystal.", "that_shift_in_the_middle_along_the_crystal's_as_percent_of_it": 102}, "levels_eV": {"the_top's_vacuum_over_the_bottom's": {"r²SCAN+rVV10": 0.0, "r²SCAN": 0.0, "PBEsol": 0.0, "LDA": 0.0, "HSE06": 0.0}, "about_the_edges": "Against the vacuum beside each face. The film's own edges are its last filled and first empty levels, wherever in the film they lie. The crystal's edges are those of the bulk, placed by the mean potential at the middle layers' cations, so they leave out surface states and confinement.", "the_film's_own_edges": {"r²SCAN+rVV10": {"top": {"ionisation_energy": 7.44, "electron_affinity": 3.13}, "bottom": {"ionisation_energy": 7.44, "electron_affinity": 3.13}, "gap": 4.31}, "one-shot HSE06": {"top": {"ionisation_energy": 8.18, "electron_affinity": 2.69}, "bottom": {"ionisation_energy": 8.18, "electron_affinity": 2.69}, "gap": 5.49}, "HSE06": {"top": {"ionisation_energy": 8.16, "electron_affinity": 2.77}, "bottom": {"ionisation_energy": 8.16, "electron_affinity": 2.77}, "gap": 5.39}}, "the_crystal's_edges": {"r²SCAN+rVV10": {"top": {"ionisation_energy": 7.82, "electron_affinity": 2.81}, "bottom": {"ionisation_energy": 7.82, "electron_affinity": 2.81}, "gap": 5.01}, "one-shot HSE06": {"top": {"ionisation_energy": 8.58, "electron_affinity": 2.3}, "bottom": {"ionisation_energy": 8.58, "electron_affinity": 2.3}, "gap": 6.27}, "HSE06": {"top": {"ionisation_energy": 8.57, "electron_affinity": 2.39}, "bottom": {"ionisation_energy": 8.57, "electron_affinity": 2.39}, "gap": 6.18}}}, "r²SCAN+rVV10_structure": {"about": "Coordinations are Hoppe's effective ones, with their weighted bond lengths. An anion's charge is Bader's, with its hydrogens'. A face's anions are those down to 1.2 Å under its outer layer of cations.", "space_group_within_0.05_A": "Pca2_1", "its_cut_leaves_two_like_faces": true, "the_crystal": {"coordination": 6.8, "bond_A": 2.131, "bader_charge_e": 2.66, "anions": ["4 O on 3 cations at 2.10 Å, -1.32 e", "4 O on 4 cations at 2.17 Å, -1.34 e"]}, "layers_of_cations_from_the_top": {"coordination": [5.4, 6.8, 6.9, 6.8, 6.8, 6.9, 6.8, 5.4], "bond_A": [2.075, 2.127, 2.135, 2.131, 2.131, 2.135, 2.127, 2.075], "bader_charge_e": [2.57, 2.65, 2.66, 2.66, 2.66, 2.66, 2.65, 2.57]}, "spacings_between_them_A": [2.25, 2.691, 2.319, 2.689, 2.319, 2.691, 2.25], "their_changes_from_the_crystal's_percent": [-3.4, 0.2, -0.4, 0.1, -0.4, 0.2, -3.4], "each_face's_anions_and_any_foreign_ones_inside": {"top": ["2 O on 2 cations at 1.98 Å, -1.23 e", "2 O on 4 cations at 2.21 Å, -1.36 e"], "bottom": ["2 O on 2 cations at 1.98 Å, -1.23 e", "2 O on 4 cations at 2.21 Å, -1.36 e"]}, "cell_A": [[5.038, 0.0, 0.0], [0.0, 5.225, 0.0], [0.0, 0.0, 33.2]], "fractional_positions": {"O": "0.8883 0.6517 0.7888; 0.3882 0.8499 0.7888; 0.9773 0.2297 0.7346; 0.4773 0.2718 0.7345; 0.4902 0.7484 0.7163; 0.9902 0.7530 0.7163; 0.1070 0.3731 0.6626; 0.6071 0.1283 0.6626; 0.1136 0.8755 0.6389; 0.6136 0.6258 0.6389; 0.4906 0.2629 0.5819; 0.9906 0.2384 0.5819; 0.9907 0.7379 0.5690; 0.4907 0.7634 0.5689; 0.6071 0.1306 0.5112; 0.1070 0.3707 0.5112; 0.1071 0.8707 0.4888; 0.6071 0.6306 0.4888; 0.4909 0.2634 0.4310; 0.9909 0.2379 0.4310; 0.9908 0.7384 0.4181; 0.4908 0.7628 0.4181; 0.6139 0.1257 0.3611; 0.1139 0.3755 0.3611; 0.6074 0.6282 0.3374; 0.1074 0.8730 0.3374; 0.4906 0.2483 0.2837; 0.9906 0.2529 0.2837; 0.4777 0.7717 0.2655; 0.9777 0.7295 0.2654; 0.3885 0.3498 0.2113; 0.8886 0.1516 0.2112", "Hf": "0.2179 0.5658 0.7592; 0.7179 0.9356 0.7592; 0.2355 0.0444 0.6914; 0.7355 0.4571 0.6914; 0.2422 0.5364 0.6103; 0.7422 0.9650 0.6103; 0.7409 0.4666 0.5405; 0.2409 0.0348 0.5405; 0.2410 0.5347 0.4595; 0.7410 0.9665 0.4595; 0.7424 0.4650 0.3897; 0.2424 0.0363 0.3896; 0.7359 0.9570 0.3086; 0.2359 0.5443 0.3086; 0.7183 0.4355 0.2408; 0.2183 0.0657 0.2408"}}, "notes_on_the_results": {"doubts": ["Any faces with which it leaves its phase are passed over, so its faces needn't be those that it has at other thicknesses.", "No barrier towards the lower film was calculated, so this one may only rest on a shoulder on the way there."]}, "run_times": ["a crystal's r²SCAN+rVV10 relaxation in VASP, with steps from PET-MAD, 6 runs (12 atoms): 264 to 519 s each on 8 vCPUs (AMD EPYC).", "a search of the faces with the learned potential PET-MAD, 3 runs (48 atoms): 179 to 251 s each on 16 vCPUs (AMD EPYC, Intel Xeon).", "a film's r²SCAN+rVV10 relaxation in VASP, with steps from PET-MAD, 7 runs (48 atoms): 338 to 1,084 s each on 16 vCPUs (AMD EPYC, Intel Xeon).", "relaxations with the learned potential PET-MAD, 5 runs (48 atoms): 23 to 94 s each on 8 vCPUs (AMD EPYC).", "a film's single points in VASP, in r²SCAN+rVV10, r²SCAN, PBEsol and the LDA, with Bader's charges by critic2 (48 atoms): 915 s on 16 vCPUs (AMD EPYC).", "a film's one-shot HSE06 single point in VASP, after one in r²SCAN+rVV10 (48 atoms): 690 s on 16 vCPUs (AMD EPYC).", "a film's HSE06 single point in VASP, after one in r²SCAN+rVV10 (48 atoms): 3,452 s on 32 vCPUs (AMD EPYC).", "a crystal's single points in VASP, in r²SCAN+rVV10, r²SCAN, PBEsol and the LDA, with Bader's charges by critic2, 2 runs (12 atoms): 212 to 257 s each on 8 vCPUs (AMD EPYC).", "a crystal's one-shot HSE06 single point in VASP, after one in r²SCAN+rVV10, 3 runs (12 atoms): 124 to 157 s each on 8 vCPUs (AMD EPYC).", "a crystal's HSE06 single point in VASP, after one in r²SCAN+rVV10 (12 atoms): 361 s on 16 vCPUs (AMD EPYC).", "a crystal's HSE06 single point in VASP, after one in r²SCAN+rVV10, 2 runs (12 atoms): 583 to 599 s each on 32 vCPUs (AMD EPYC).", "a crystal's r²SCAN+rVV10 relaxation in VASP, with steps from PET-MAD, 3 runs (12 to 24 atoms): 415 to 482 s each on 16 vCPUs (AMD EPYC).", "a crystal's single points in VASP, in r²SCAN+rVV10, r²SCAN, PBEsol and the LDA, with Bader's charges by critic2 (12 atoms): 176 s on 16 vCPUs (AMD EPYC)."]}